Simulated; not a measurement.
{"formula": "Sc2CrTeO8", "space_group": "Cmmm", "property": "Bader charges", "method": {"name": "r²SCAN, with Bader's analysis of the density", "program": "our DFT code", "known_error": "In our tests on over 100 crystals, our DFT code's and VASP's mean charges of an element differed by 0.01 e in the median, and by about 0.3 e at most, in perchlorates, where our DFT code's match a calculation with all the electrons."}, "notes": ["Sites are numbered by element in the order of the structure's list, and are given only where an element's atoms differ by 0.05 e or more.", "A Bader charge is not an oxidation state: in a salt it's usually smaller, and in an alloy it also counts how the atoms share the space.", "Our own script averages the atoms' charges, and gives any maximum of the density on a bond between two like atoms of a non-metal or metalloid to those atoms.", "The values leave out spin–orbit coupling.", "The remaining notes are on the crystal's structure and ground state.", "r²SCAN can choose the wrong magnetic order, or give one to a crystal that really has none."], "caution": "The crystal's structure or ground state is in some doubt; see the notes after the results.", "values": {"mean_charges_e": {"Sc": 2.14, "Cr": 2.1, "Te": 3.46, "O": -1.23}, "charges_of_unlike_sites_e": {"O1": -1.18, "O2": -1.29, "O3": -1.22}, "mean_basin_volumes_Å3": {"Sc": 8.2, "Cr": 7.3, "Te": 8.6, "O": 12.9}}, "structure": {"cell": {"a": 6.495, "b": 6.762, "c": 6.156}, "sites": [["Sc", "4k", 0, 0, 0.2443], ["Cr", "2b", 0.5, 0, 0], ["Te", "2c", 0.5, 0, 0.5], ["O", "4g", 0.2166, 0, 0], ["O", "4h", 0.2075, 0, 0.5], ["O", "8n", 0, 0.316, 0.2559]], "relaxed_in": "r²SCAN", "starting_structure": "a calculated one from the Alexandria database"}, "ground_state": {"method": "r²SCAN", "program": "our DFT code", "energy_above_hull_meV_per_atom": 76, "magnetic_order": "antiferromagnetic"}, "notes_on_the_results": {"notes": ["The remaining notes are on the crystal's structure and ground state.", "Without a U, the gap in r²SCAN of a compound with moments on an open d shell can be several times too narrow."]}, "run_times": {"this_property": ["Our DFT code, r²SCAN single point with Bader charges (24 atoms, 144 k-points, spin-polarised): 20 s on 16 vCPUs (AMD EPYC)."]}}